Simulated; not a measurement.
{"formula": "La6Ge2Bi3Te", "space_group": "C2/m", "property": "relaxed structure and formation energy", "method": {"name": "r²SCAN+rVV10", "program": "dft"}, "notes": ["A learned potential took the relaxation's first steps, and DFT finished it. No distortion of lower symmetry was looked for, except any that an order of spins or orbitals brings, so the crystal may be unstable against one.", "The hull is built from a list of measured and predicted phases of these elements, in the same method. Most of those were relaxed by a learned potential and then loosely by DFT, which in a few left the potential's cell as it was.", "Without spin–orbit coupling, which lowers free atoms of Tl, Pb, Bi and Po, the cohesive energy is too high.", "The states at the Fermi level are averaged over about 0.1 eV.", "A label such as La1 counts that element's sites, in the structure's order.", "The formation energy is relative to double hcp La, diamond Ge, rhombohedral Bi and trigonal Te.", "Our list of phases has no other structure of this formula, so none was compared."], "structure": {"cell": {"a": 19.984, "b": 4.561, "c": 9.188, "beta": 103.4}, "sites": [["La", "4i", 0.1688, 0, 0.5992], ["La", "4i", 0.1713, 0, 0.0739], ["La", "4i", 0.4922, 0, 0.2434], ["Ge", "4i", 0.3335, 0, 0.1677], ["Bi", "2a", 0, 0, 0], ["Bi", "4i", 0.3375, 0, 0.6663], ["Te", "2c", 0, 0, 0.5]], "relaxed_in": "r²SCAN+rVV10", "before_relaxation": {"source": "a calculated one from the Alexandria database", "space_group": "C2/m", "cell": {"a": 20.052, "b": 4.57, "c": 9.234, "beta": 103.48}, "sites": [["La", "4i", 0.1682, 0, 0.5992], ["La", "4i", 0.1712, 0, 0.0731], ["La", "4i", 0.4924, 0, 0.2446], ["Ge", "4i", 0.3334, 0, 0.1677], ["Bi", "2a", 0, 0, 0], ["Bi", "4i", 0.3373, 0, 0.6667], ["Te", "2c", 0, 0, 0.5]]}}, "values": {"formation_energy_eV_per_atom": -1.252, "energy_above_hull_meV_per_atom": 58, "cohesive_energy_eV_per_atom": 4.89, "band_gap_eV": 0.0, "states_at_fermi_level_per_eV_per_atom": 0.49, "unenhanced_sommerfeld_coefficient_mJ_per_K2_per_mol_of_atoms": 1.14, "density_g_per_cm3": 7.07, "volume_Å3_per_atom": 33.95, "magnetic_order": "none", "formation_energy_with_spin_orbit_eV_per_atom": -1.259, "band_gap_with_spin_orbit_eV": 0.0, "states_at_fermi_level_with_spin_orbit_per_eV_per_atom": 0.41, "dimensions_of_bonding": 3, "is_polar": false, "nearest_neighbours_Å": {"La–Ge": 3.09, "La–Bi": 3.22, "La–Te": 3.26}, "neighbours": {"La1": "2 Ge at 3.14 Å, 3 Bi (1 at 3.28 and 2 at 3.32 Å) and 1 Te at 3.28 Å", "La2": "3 Ge (1 at 3.16 and 2 at 3.17 Å) and 3 Bi (1 at 3.33 and 2 at 3.34 Å)", "La3": "1 Ge at 3.09 Å, 3 Bi (2 at 3.22 and 1 at 3.31 Å) and 2 Te at 3.26 Å", "Ge": "6 La at 3.09 to 3.17 Å [octahedron, angles 87 to 93°]", "Bi1": "6 La (4 at 3.22 and 2 at 3.33 Å) [octahedron, angles 86 to 94°]", "Bi2": "6 La at 3.28 to 3.34 Å [octahedron, angles 85 to 93°]", "Te": "6 La (4 at 3.26 and 2 at 3.28 Å) [TeLa₆ octahedron, angles 86 to 94°]"}, "lowest_mixture_of_other_formulas": [{"formula": "LaBi", "space_group": "Fm-3m", "share_of_atoms": 0.5, "formation_energy_eV_per_atom": -1.305, "structure_is_from": "the Materials Project"}, {"formula": "La2GeTe", "space_group": "R-3m", "share_of_atoms": 0.333, "formation_energy_eV_per_atom": -1.494, "structure_is_from": "Alexandria"}, {"formula": "LaGe", "space_group": "Cmcm", "share_of_atoms": 0.167, "formation_energy_eV_per_atom": -0.961, "structure_is_from": "the Materials Project"}], "energy_above_that_mixture_meV_per_atom": 58}, "notes_on_the_results": {"notes": ["The values with spin–orbit coupling rest on a further run, with no atom moved. All the others leave it out. The coupling's change in the states at the Fermi level is only rough, above all near a band's edge, since its tetrahedra aren't corrected for the bands' curvature.", "No lower state came from starting with parallel or opposed spins."], "on_the_method": {"known_error": "On compounds with a large volume per atom in our tests, it missed measured formation enthalpies by 0.06 eV per atom and volumes by 1.7% on average. Its competing phases and elements may have used any of our builds. Put on one zero, their energies agreed within 0.13 meV per atom in nine of ten, but about one magnetic run in fifty ended in another state."}}, "run_times": {"relaxation_and_ground_state": ["The learned potential PET-MAD, first guess at the structure, which DFT may not use (12 atoms): 16 s on 4 vCPUs (AMD EPYC).", "r²SCAN+rVV10 single point (12 atoms, 24 k-points, spin-polarised): 46 s on 4 vCPUs (Intel Xeon).", "r²SCAN+rVV10 single point, 13 runs: from 6 s (12 atoms, 96 k-points, light settings) to 39 s (24 atoms, 48 k-points, spin-polarised, light settings) on 16 vCPUs, summing to 3.0 min.", "r²SCAN+rVV10 relaxation (12 atoms, 96 k-points, 5 steps): 44 s on 16 vCPUs (Intel Xeon).", "r²SCAN+rVV10 single point with band energies (12 atoms, 135 k-points, bands at 178 k-points): 18 s on 16 vCPUs (AMD EPYC).", "r²SCAN+rVV10 single point with density of states (12 atoms, 80 k-points, 640-point k-mesh for the density of states): 16 s on 16 vCPUs (AMD EPYC).", "r²SCAN+rVV10+SOC single point with density of states (12 atoms, 80 k-points, 640-point k-mesh for the density of states): 77 s on 16 vCPUs (AMD EPYC).", "Together these used 94 vCPU-minutes."]}}